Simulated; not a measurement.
{"formula": "C2H14F4O5SZr", "space_group": "P-1", "property": "Bader charges", "method": {"name": "r²SCAN+rVV10, with Bader's analysis of the density", "program": "our DFT code", "known_error": "In our tests on over 100 crystals, our DFT code's and VASP's mean charges of an element differed by 0.01 e in the median, and by about 0.3 e at most, in perchlorates, where our DFT code's match a calculation with all the electrons."}, "notes": ["Sites are numbered by element in the order of the structure's list, and are given only where an element's atoms differ by 0.05 e or more.", "A Bader charge is not an oxidation state: in a salt it's usually smaller, and in an alloy it also counts how the atoms share the space.", "Our own script averages the atoms' charges, and gives any maximum of the density on a bond between two like atoms of a non-metal or metalloid to those atoms.", "The remaining notes are on the crystal's structure and ground state.", "In a crystal of molecules, the gap in r²SCAN+rVV10 was typically 35 to 45% narrower than by G₀W₀ in our tests."], "structure": {"cell": {"a": 7.163, "b": 8.175, "c": 9.142, "alpha": 97.48, "beta": 97.87, "gamma": 108.8}, "sites": [["Zr", "2i", 0.1769, 0.3176, 0.2369], ["H", "2i", 0.1246, 0.9204, 1.0002], ["H", "2i", 0.1794, 0.8278, 0.2208], ["H", "2i", 0.1901, 0.2799, 0.8241], ["H", "2i", 0.218, 0.7741, 0.9548], ["H", "2i", 0.1857, 0.9343, 0.4065], ["H", "2i", 0.2055, 0.1946, 0.6354], ["H", "2i", 0.2449, 0.9223, 0.7027], ["H", "2i", 0.3435, 0.4198, 0.7188], ["H", "2i", 0.3398, 0.8033, 0.3792], ["H", "2i", 0.4219, 0.6573, 0.0505], ["H", "2i", 0.4432, 0.0531, 0.8087], ["H", "2i", 0.4663, 0.6447, 0.5652], ["H", "2i", 0.447, 0.2051, 0.0326], ["H", "2i", 0.5059, 0.1813, 0.3135], ["C", "2i", 0.2069, 0.3088, 0.7124], ["C", "2i", 0.1977, 0.8189, 0.3394], ["O", "2i", 0.0113, 0.5203, 0.7617], ["O", "2i", 0.0914, 0.8001, 0.9447], ["O", "2i", 0.3909, 0.9631, 0.717], ["O", "2i", 0.4483, 0.7757, 0.0275], ["O", "2i", 0.4471, 0.2733, 0.3445], ["S", "2i", -0.0006, 0.6316, 0.3633], ["F", "2i", 0.0161, 0.1482, 0.353], ["F", "2i", 0.2172, 0.1144, 0.0989], ["F", "2i", 0.309, 0.5063, 0.4239], ["F", "2i", 0.3393, 0.4661, 0.1093]], "relaxed_in": "r²SCAN+rVV10", "starting_structure": "a measured one from the Crystallography Open Database"}, "values": {"mean_charges_e": {"Zr": 2.85, "H": 0.41, "C": -0.19, "O": -1.29, "S": 1.24, "F": -0.77}, "charges_of_unlike_sites_e": {"H1": 0.66, "H2": 0.09, "H3": 0.09, "H4": 0.66, "H5": 0.11, "H6": 0.1, "H7": 0.63, "H8": 0.11, "H9": 0.1, "H10": 0.65, "H11": 0.63, "H12": 0.66, "H13": 0.63, "H14": 0.67, "O1": -1.33, "O2": -1.29, "O3": -1.26, "O4": -1.25, "O5": -1.3}, "mean_basin_volumes_Å3": {"Zr": 9.6, "H": 3.5, "C": 10.7, "O": 17.7, "S": 14.6, "F": 15.5}}, "ground_state": {"method": "r²SCAN+rVV10", "program": "our DFT code", "energy_above_hull_meV_per_atom": 53, "magnetic_order": "none"}, "notes_on_the_results": {"notes": ["The remaining notes are on the crystal's structure and ground state.", "Its volume ends 8% smaller than in the measured structure from which it began. The calculation leaves out thermal and zero-point expansion."]}, "run_times": {"this_property": ["Our DFT code, r²SCAN+rVV10 single point with Bader charges (54 atoms, 96 k-points): 42 s on 16 vCPUs (AMD EPYC)."]}}